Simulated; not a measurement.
{"formula": "Ag2BeSiS4", "space_group": "I-4", "property": "point defect", "of": {"defect": "Sr on Ag's site", "site": ["Ag", "2c", 0, 0.5, 0.25]}, "method": {"name": "r²SCAN supercell at one k-point, searched from several starting structures in PBEsol, corrected for its size, and set against HSE06's band edges", "program": "VASP 6.6.1, with our DFT code for the band edges and the permittivity, and pydefect 0.10.1 for the correction", "known_error": "Twenty donors' levels were 0.15 eV from measured ones on average, but the seven deeper than 0.1 eV were 0.4 off and the worst 1.4; formation energies were 0.5 eV off for Schottky and Frenkel pairs, nearly all in halides, and a like calculation of neutral oxygen vacancies was 0.8 eV off."}, "notes": ["Charges from +1 to −1 were calculated, in a supercell of 48 atoms whose images lie 10.1 Å apart. There, at one mean-value k-point, away from Γ, VASP relaxed twelve defect structures with PBEsol, and then, with r²SCAN, the best at each charge that the defect held. A relaxation stops, often at its first step in the second functional, once it is predicted to gain under 4 meV more in the first or 8 meV in the second, and that gain is counted. One that runs out of steps may have up to 50 meV left. The size correction (after Kumagai and Oba) uses a static permittivity of 8.1 to 8.6 by axis. Of two sites it is on the one that is lowest at a charge of +1, by 0.26 eV in PBEsol. Its other charges were started only there, and on another site its levels may differ.", "This Sr has its usual valence at a charge of +1, so at −1 the last electrons may be trapped on the host's atoms beside it. Only the nearest neighbours are listed, so longer bonds may be left out. HSE06 often makes so wide a gap too narrow, by a few tenths of an eV or, in the widest, by over 2 eV, so levels may lie further from one edge or both than is given, and one just inside the true gap may be missed. The edges' error also passes into the formation energies of charged states, and of those with a shallow or localised carrier.", "The remaining notes are on the crystal's structure and ground state.", "r²SCAN puts Cu's and Ag's filled d levels too high, so such a compound's gap is typically 0.6 to 1.1 eV too narrow, and can close."], "caution": "Some of these results are doubtful; see the notes after them.", "structure": {"cell": {"a": 5.63, "c": 9.646}, "sites": [["Ag", "2a", 0, 0, 0], ["Ag", "2c", 0, 0.5, 0.25], ["Be", "2b", 0, 0, 0.5], ["Si", "2d", 0, 0.5, 0.75], ["S", "8g", 0.1858, 0.25, 0.6232]], "relaxed_in": "r²SCAN", "starting_structure": "a calculated one from the Alexandria database"}, "values": {"host_band_gap_eV": 3.38, "stable_charges": [1, -1], "transition_levels": [{"charges": "+1/-1", "above_valence_band_eV": 2.96, "below_conduction_band_eV": 0.42}], "formation_energy_with_fermi_level_at_valence_band_top_eV": {"+1": 0.11, "-1": 6.03}, "formation_energy_with_fermi_level_in_mid_gap_eV": 1.8, "growth_for_these_energies": {"favours_the_defect": "most", "chemical_potentials_from_elements_at_0_K_eV": {"Sr": -4.75, "Ag": 0.0}, "in_equilibrium_with": ["elemental Ag", "solid BeS from the Materials Project", "solid SiS₂ from the Materials Project", "solid SrAg₂SiS₄ from Alexandria"]}}, "ground_state": {"method": "r²SCAN", "program": "our DFT code", "energy_above_hull_meV_per_atom": 0, "magnetic_order": "none"}, "notes_on_the_results": {"notes": ["Aligned by the mean electrostatic potential, HSE06's valence-band top lies 0.54 eV below r²SCAN's, and its conduction-band bottom 0.16 eV above r²SCAN's, whose gap is 2.68 eV with the supercell's settings. Unless it is said below, a deep level stays put while those edges move, so its depth changes by that edge's shift.", "The level (+1/−1) takes more than one electron at once (negative U), and there the charge 0 lies 0.16 eV higher with its electron self-trapped (and its self-interaction taken out).", "At a charge of +1, it has 4 S at 2.80 to 2.85 Å, where Ag had 4 S at 2.57 Å. At a charge of −1, it has 4 S at 2.75 to 2.97 Å, 1 Si at 3.12 Å and 1 Be at 3.22 Å, where Ag had 4 S at 2.57 Å, and lies 0.8 Å off the site, and one S atom has moved 1.2 Å away from the defect's site.", "The following capture's numbers are only for information, and aren't settled, since one of its two states is never stable. At a charge of 0 the defect can capture a hole from the valence-band top, which frees 3.13 eV. The atoms then move, by 5.1 amu^½ Å in mass-weighted distance, and give 0.86 eV to phonons, so the emission peaks at 2.27 eV. Of that relaxation, 0.08 eV is the correction for the cell's size, mostly for the ions' polarisation beyond it. The motion and its forces are only those within the cell. By the forces that set off that motion, the phonons' mean energy is 36 meV, and so the Huang–Rhys factor is 24. That makes the band 0.42 eV wide at half its height in the cold, and 0.53 eV at 300 K. The two states' parabolas cross 1.5 eV up, which is the classical barrier to capture without light. Any error in HSE06's gap passes into these energies. This capture is at the level (+1/0), 3.13 eV above the valence-band top and 0.25 eV below the conduction-band bottom. That isn't among the levels above, since the state at a charge of 0 misses being stable by 0.16 eV where it comes nearest. In that state the electron traps itself. 29% of its orbital is on one Si, with 40% in all on three S and 7% on one Ag nearby. The Si's 4 bonds to S, of 2.13 Å, lengthen by between 0.08 and 0.17 Å. The Si moves 0.21 Å relative to those neighbours.", "At a charge of −1 at least one starting structure didn't settle, or rearranged the whole cell, and is left out.", "With the Fermi level at the valence-band top, the formation energy is 3.23 eV at a charge of 0. By these runs that charge is never stable."]}, "run_times": {"this_property": ["Our DFT code, r²SCAN single point (8 atoms, 4×4×4 k-mesh): 11 s on 4 vCPUs (AMD EPYC 7R43).", "Our DFT code, HSE06 single point with band energies (8 atoms, 4×4×4 k-mesh, bands at 1 k-point): 13 s on 16 vCPUs (AMD EPYC).", "Our DFT code, r²SCAN single point with band energies (8 atoms, 5×5×5 k-mesh, bands at 4 k-points): 7 s on 4 vCPUs (Intel Xeon 6975P-C).", "Our DFT code, r²SCAN DFPT Γ-point phonons, permittivity and Born charges with their ground state (8 atoms, 5×5×5 k-mesh, further k-points of its own for the field's response): 87 s on 4 vCPUs (Intel Xeon Platinum 8488C).", "pydefect, finite-size charge corrections, 18 runs: 2 to 4 s each on 4 vCPUs, summing to 47 s.", "Its runs, timed or not, include those on the perfect crystal, and any on an element, but not those behind its hull of competing phases."]}}